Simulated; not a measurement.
{"step": "ZrCpCl3* → ZrCpCl2* + Cl*", "abbreviations": {"Cp": "cyclopentadienyl, C5H5"}, "face": "D0₂₃-ZrAl₃(110)", "about": "Part of a network of reactions for the thermal atomic layer deposition of ZrAl3 on itself. The slab was cut from the crystal at rev-vdW-DF2's lattice (a = 4.007, c = 17.296 Å), and is 8.6 Å thick, with its lowest 57% of atoms held and Al outermost. In rev-vdW-DF2 it had the lowest surface energy of 26 endings of 5 low-index faces that aren't polar, each in its smallest cell, at chemical potentials midway between those of the film's equilibria with its two neighbouring solids. In rev-vdW-DF2's tests of this slab with Cl, CO and an adatom, a finer k-mesh than the energies' moved an energy of adsorption by up to 0.03 eV (1.9%), a wider cell (where the site was the same) by 0.01 eV (0.7%), and more held layers by 0.05 eV (3.6%), where the percentages are of those energies' mean size. The film is taken to be this form of the crystal, though it may grow in another, or be amorphous.", "method": "Plane-wave PAW DFT in our DFT code. rev-vdW-DF2 made the structures and vibrations, from starts that learned potentials proposed, and r²SCAN+rVV10, optB88-vdW and RPBE are single points on those structures. optB88-vdW is close kin to rev-vdW-DF2, so their agreement shows little, and RPBE has no dispersion, so it binds large fragments too weakly. A star marks what is adsorbed. Each fragment is alone in its cell on a clean face, where a film that grows is crowded and rough. Energies are electronic, with no zero-point energy unless they say so. The slab is Al66Zr18, with its lowest 48 atoms held, in a cell of 1.47 nm² by 27.5 Å, with a dipole correction. Its k-mesh is 2×2 shifted for structures and 3×3 shifted for energies, which are extrapolated from a Gaussian smearing of 0.2 eV. Each energy had a search for lower electronic states. rev-vdW-DF2's also tested for a magnet, and the other methods have spin only where it found one. Wavenumbers are with the slab held still, so by the reduced mass the stretch of a bond to one of its atoms is too low, by up to about half where that atom is much the lighter. Reactants and products are each at their lowest found, and apart, from runs that aren't among those timed here. For a metal complex that any cycle doses, a whole silane, H2, O2, O3 and N2O, that is only among the forms in which it lands from the gas. Free molecules and solids were relaxed in rev-vdW-DF2 too, in cells and meshes of their own, and each method has one cutoff for them and the slab. Atoms count as bonded within 1.22 times the sum of their covalent radii plus 0.1 Å, and hollows of different stacking aren't told apart.", "search": "The learned potential PET-MAD began 18 scans and 40 guesses with the bonds half made, and refined the lowest, which it also tried at 24 other places. Another learned potential climbed from 32 copies of the lowest tops. DFT tried 2 of the lowest paths, and a lower one may exist. Moves between sites and conformers are taken to be faster than the step. One calculator jumped between all these structures, which is the likely cause of any warning on its trajectory's energy.", "known_errors": ["Against 15 barriers of small molecules on Ru, Rh, Ir and NiAl, derived from measurements (three are those of functionals that match molecular beams, one of them RPBE), the mean absolute error was 0.41 eV (46% of the mean size) in rev-vdW-DF2, 0.50 (55%) in r²SCAN+rVV10, 0.35 (39%) in optB88-vdW and 0.16 (18%) in RPBE. On average rev-vdW-DF2 put the 7 from the gas 0.56 eV (77%) too low, the 5 splittings on the surface 0.29 eV (31%) too low and the 3 recombinations 0.28 eV (22%) too high. In rev-vdW-DF2, 29 differences between them of over 0.2 eV (0.87 on average) were 58% off, and 86% had the right sign. So rev-vdW-DF2 missed our pass mark (0.2 eV and 25%, with differences under 50% off and 85% right in sign). RPBE met it. Trends between faces are barely tested. No measured case had a halogen, a precursor or a large ligand, or was on Mo or a silicide.", "In all 26 whole reactions that were checked against tabulated enthalpies (of metal halides, carbonyls and RuO₄), all four methods put the way from the gaseous precursor to the film too far uphill, by a mean 1.6 to 1.9 eV a molecule (47% to 57% of the mean size). Their spread doesn't show this error, and how it's shared among the steps is unknown.", "A random 162 steps were searched again on PET-MAD alone, about three times as hard and from another seed. In rev-vdW-DF2 its top was over 0.1 eV lower (about 14% of a typical barrier) in 24, and that much higher in 11. Only 10 of the lower ones were converged saddles that lead to the products, and those were at most 0.5 eV lower.", "As a test of the program alone, VASP made r²SCAN+rVV10 single points on the same structures for 1099 steps of smaller fragments without spin. Its barriers differed from our DFT code's by a mean 0.004 eV (0.6% of their mean size), and by at most 0.03."], "outcome": "The top is a saddle that was converged on DFT's forces, with a negative curvature along its mode. DFT relaxations from its two sides gave the structures before and after it. Those could stop at 0.05 eV/Å, so either may be a shelf and no true minimum.", "top_above_the_reactants_eV": {"rev-vdW-DF2": 0.1, "r²SCAN+rVV10": 0.12, "optB88-vdW": 0.11, "RPBE": 0.07, "range": "0.05 eV, of values near zero (0.02 eV without RPBE)"}, "top_above_the_free_molecule_eV": {"rev-vdW-DF2": -1.54, "r²SCAN+rVV10": -1.6, "optB88-vdW": -1.55, "RPBE": -0.08, "range": "1.52 eV, 127% of their mean size (0.06 eV without RPBE)", "signs": "agree"}, "reaction_energy_eV": {"rev-vdW-DF2": -0.51, "r²SCAN+rVV10": -0.52, "optB88-vdW": -0.47, "RPBE": -0.65, "range": "0.18 eV, 33% of their mean size (0.05 eV without RPBE)", "signs": "agree"}, "rates": {"about": "By transition-state theory, at kT/h over the highest in free energy of the top and the two sides, with no tunnelling, diffusion or count of equivalent paths. Where two fragments meet, a constant is per site, and is to be multiplied by both coverages. The adsorbate's atoms vibrate harmonically on a rigid slab, with imaginary modes and those under 50 cm⁻¹ raised to that, which understates the entropy of what is loosely bound.", "°C": [200, 300, 400], "forward": {"rev-vdW-DF2_zero_point_change_to_the_top_eV": -0.01, "rev-vdW-DF2_prefactor_over_the_top_at_300_°C_per_s": "3.6e+12", "log10_rate_constant_per_s": {"rev-vdW-DF2": [11.6, 11.8, 11.9], "r²SCAN+rVV10": [11.4, 11.6, 11.7], "optB88-vdW": [11.5, 11.7, 11.9], "RPBE": [11.9, 12.1, 12.2], "range": [0.5, 0.5, 0.5], "range_without_RPBE": [0.2, 0.2, 0.2]}}, "backward": {"rev-vdW-DF2_zero_point_change_to_the_top_eV": 0.0, "rev-vdW-DF2_prefactor_over_the_top_at_300_°C_per_s": "2.6e+12", "log10_rate_constant_per_s": {"rev-vdW-DF2": [6.0, 7.1, 7.9], "r²SCAN+rVV10": [5.6, 6.8, 7.6], "optB88-vdW": [6.3, 7.4, 8.1], "RPBE": [4.7, 6.1, 7.0], "range": [1.6, 1.3, 1.1], "range_without_RPBE": [0.7, 0.6, 0.5]}}, "from_the_gas": {"about": "Of an ideal gas that is trapped at every collision, and then either leaves or takes this step, on 15 sites a nm².", "collisions_per_site_and_s_at_10_Pa": [5000.0, 4500.0, 4200.0], "log10_chance_per_collision": {"rev-vdW-DF2": [0.0, 0.0, 0.0], "r²SCAN+rVV10": [0.0, 0.0, 0.0], "optB88-vdW": [0.0, 0.0, 0.0], "RPBE": [-5.6, -5.6, -5.6], "range": [5.6, 5.6, 5.6], "range_without_RPBE": [0.0, 0.0, 0.0]}}}, "in_rev-vdW-DF2": {"apart": {"ZrCpCl3*": "Zr to 4 Al and 1 Zr; Cl to 1 Al (×3)", "ZrCpCl2*": "Zr to 5 Al; Cl to 1 Al (×2)", "Cl*": "Cl to 2 Al"}, "along_the_path": {"before": {"eV_against_the_top_on_the_structures_mesh": -0.11, "parting_Zr1–Cl13_Å": 2.7, "bonded": "Zr to 4 Al and 1 Zr; Cl to 1 Al (×3)"}, "top": {"eV_against_the_top_on_the_structures_mesh": 0.0, "parting_Zr1–Cl13_Å": 3.22, "bonded": "Zr to 4 Al and 1 Zr; Cl to 1 Al (×3)"}, "after": {"eV_against_the_top_on_the_structures_mesh": -0.22, "parting_Zr1–Cl13_Å": 4.17, "bonded": "Zr to 4 Al and 1 Zr; Cl to 1 Al (×2); Cl to 2 Al"}}, "at_the_top": {"bonds_to_the_slab_Å": {"Zr1–Al(s)": [3.03, 3.27, 3.28, 3.4], "Zr1–Zr(s)": [3.31], "Cl12–Al(s)": [2.39], "Cl13–Al(s)": [2.29], "Cl14–Al(s)": [2.4]}, "own_bonds_Å": {"Zr1–C2": 2.56, "Zr1–C4": 2.6, "C2–C4": 1.42, "Zr1–C6": 2.56, "C4–C6": 1.42, "Zr1–C8": 2.49, "C6–C8": 1.43, "Zr1–C10": 2.5, "C2–C10": 1.42, "C8–C10": 1.42, "Zr1–Cl12": 2.56, "Zr1–Cl14": 2.59}, "bader_charge_e": -1.18, "bader_charges_e": {"Zr1": 1.64, "C2": -0.13, "C4": -0.11, "C6": -0.19, "C8": -0.17, "C10": -0.14, "Cl12": -0.78, "Cl13": -0.83, "Cl14": -0.78}, "work_function_eV": {"clean": 4.21, "with_it": 3.97}, "d_band_centre_of_the_bonded_atoms_when_clean_eV": 1.24, "largest_move_of_a_slab_atom_Å": 0.16, "wavenumbers_cm-1": "86i 38 47 59 70 80 107 119 136 145 159 200 230 239 248 269 288 303 585 590 793 799 809 827 830 883 904 1003 1011 1055 1060 1121 1248 1356 1361 1423 1426 3106 3127 3134 3156 3160", "structure_Å": "Zr1 0.00 0.00 1.81; C2 0.38 -0.70 4.24; H3 0.77 0.05 4.92; C4 1.14 -1.62 3.48; H5 2.22 -1.71 3.49; C6 0.26 -2.39 2.69; H7 0.54 -3.26 2.09; C8 -1.07 -1.94 2.94; H9 -1.98 -2.34 2.49; C10 -0.99 -0.91 3.92; H11 -1.83 -0.35 4.33; Cl12 2.44 0.71 2.08; Cl13 -3.19 0.31 2.02; Cl14 -0.45 2.45 2.50; Zr(s) -0.06 0.50 -1.46; Al(s) -0.53 2.92 0.15; Al(s) -2.51 1.03 -0.04; Al(s) 2.58 0.00 -0.21; Al(s) 0.56 -2.11 -0.29"}}, "run_times": ["a search for a fragment's poses with the learned potential PET-MAD (98 atoms): 1,667 s on 16 vCPUs (Intel Xeon).", "a search for a step's saddles with the learned potential PET-MAD (98 atoms): 836 s on 16 vCPUs (AMD EPYC).", "rev-vdW-DF2 search for a saddle and its ends in our DFT code, with the learned potential PET-MAD choosing the steps (98 atoms): 895 s on 16 vCPUs (Intel Xeon).", "rev-vdW-DF2 relaxation of a slab in our DFT code (84 atoms): 34 s on 16 vCPUs (Intel Xeon).", "rev-vdW-DF2 single point on a slab in our DFT code, with a search for lower electronic states, 3 runs (84 to 98 atoms): 20 to 343 s each on 16 vCPUs (AMD EPYC).", "r²SCAN+rVV10 single point on a slab in our DFT code, with a search for lower electronic states, 2 runs (84 to 98 atoms): 112 to 136 s each on 16 vCPUs (AMD EPYC).", "optB88-vdW single point on a slab in our DFT code, with a search for lower electronic states, 2 runs (84 to 98 atoms): 41 to 71 s each on 16 vCPUs (AMD EPYC).", "RPBE single point on a slab in our DFT code, with a search for lower electronic states, 2 runs (84 to 98 atoms): 30 to 40 s each on 16 vCPUs (AMD EPYC).", "searches for saddles and their ends with a learned potential, and not DFT (98 atoms): 24 s on one shared H100.", "rev-vdW-DF2 force constants of an adsorbate by finite differences in our DFT code, 3 runs (98 atoms): 336 to 754 s each on 16 vCPUs (AMD EPYC, Intel Xeon)."]}